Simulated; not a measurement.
{"formula": "CdGa4As4Se", "space_group": "R3m", "property": "point defect", "of": {"defect": "Li on Cd's site"}, "method": {"name": "r²SCAN supercell at one k-point, searched from several starting structures in PBEsol, corrected for its size, and set against HSE06's band edges", "program": "VASP 6.6.1, with our DFT code for the band edges and the permittivity, and pydefect 0.10.1 for the correction", "known_error": "Twenty-four acceptors' levels were 0.26 eV from measured ones on average, and mostly too deep; formation energies were 0.5 eV off for Schottky and Frenkel pairs, nearly all in halides, and a like calculation of neutral oxygen vacancies was 0.8 eV off."}, "notes": ["Charges from +1 to −1 were calculated, in a supercell of 70 atoms whose images lie 10.7 Å apart. There, at one mean-value k-point, away from Γ, VASP relaxed eight defect structures with PBEsol, and then, with r²SCAN, the best at each charge that the defect held. A relaxation stops, often at its first step in the second functional, once it is predicted to gain under 4 meV more in the first or 8 meV in the second, and that gain is counted. One that runs out of steps may have up to 50 meV left. The size correction (after Kumagai and Oba) uses a static permittivity of 13.3 to 13.4 by axis.", "Only the nearest neighbours are listed, so longer bonds may be left out."], "structure": {"cell": {"a": 4.042, "c": 50.452}, "sites": [["Cd", "3a", 0, 0, 0], ["Ga", "3a", 0, 0, 0.1964], ["Ga", "3a", 0, 0, 0.4004], ["Ga", "3a", 0, 0, 0.5941], ["Ga", "3a", 0, 0, 0.7984], ["As", "3a", 0, 0, 0.0513], ["As", "3a", 0, 0, 0.2453], ["As", "3a", 0, 0, 0.4493], ["As", "3a", 0, 0, 0.8473], ["Se", "3a", 0, 0, 0.6422]], "relaxed_in": "r²SCAN", "starting_structure": "a calculated one from the Materials Project"}, "values": {"host_band_gap_eV": 1.11, "stable_charges": [0, -1], "transition_levels": [{"charges": "0/-1", "above_valence_band_eV": 0.04, "below_conduction_band_eV": 1.07, "kind": "shallow acceptor"}], "formation_energy_with_fermi_level_at_valence_band_top_eV": {"0": 0.68, "-1": 0.72}, "formation_energy_with_fermi_level_in_mid_gap_eV": 0.16, "growth_for_these_energies": {"favours_the_defect": "most", "chemical_potentials_from_elements_at_0_K_eV": {"Li": -1.75, "Cd": -0.75}, "in_equilibrium_with": ["the phases into which the crystal would decompose, in its place", "elemental As", "solid GaAs from the Materials Project", "solid CdSe from the Materials Project", "solid Li₂Se from the Materials Project", "solid LiGaSe₂ from the Materials Project"]}}, "ground_state": {"method": "r²SCAN", "program": "our DFT code", "energy_above_hull_meV_per_atom": 24, "magnetic_order": "none"}, "notes_on_the_results": {"notes": ["Aligned by the mean electrostatic potential, HSE06's valence-band top lies 0.16 eV below r²SCAN's, and its conduction-band bottom 0.22 eV above r²SCAN's, whose gap is 0.73 eV with the supercell's settings. Unless it is said below, a deep level stays put while those edges move, so its depth changes by that edge's shift.", "The level (0/−1) is shallow: no deeper state of its hole was found by a search that began in PBEsol, and a hydrogen-like model with a calculated band mass of 0.47 free-electron masses binds it by roughly 0.036 eV.", "At a charge of −1, it has 3 Se at 2.46 Å and 1 As at 2.54 Å, where Cd had 1 As at 2.59 Å and 3 Se at 2.64 Å.", "These energies put the crystal 24 meV per atom above its competing phases of other formulas, which is within the functional's error, so it is taken as level with them, which narrows the chemical potentials' range or fixes them.", "With the Fermi level less than 0.39 eV below the conduction-band bottom its energy is below zero, so it would form until it had pushed the Fermi level back.", "The remaining notes are on the crystal's structure and ground state.", "At its size, the gap in r²SCAN is typically 20 to 40% too narrow, by our tests, and can be under half the real one."]}, "run_times": {"this_property": ["Our DFT code, r²SCAN single point (10 atoms, 49 k-points): 10 s on 4 vCPUs (AMD EPYC).", "Our DFT code, HSE06 single point with band energies (10 atoms, 100 k-points, bands at 1 k-point): 60 min on 16 vCPUs (AMD EPYC).", "Our DFT code, r²SCAN single point with band energies (10 atoms, 100 k-points, bands at 4 k-points): 12 s on 4 vCPUs (AMD EPYC).", "Our DFT code, r²SCAN DFPT Γ-point phonons, permittivity and Born charges with their ground state (10 atoms, 196 k-points, further k-points of its own for the field's response): 2.5 min on 16 vCPUs (AMD EPYC).", "pydefect, finite-size charge corrections, 7 runs: 2 s each on 4 vCPUs (AMD EPYC), summing to 14 s.", "Its runs, timed or not, include those on the perfect crystal, and any on an element, but not those behind its hull of competing phases."]}}